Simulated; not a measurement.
{"formula": "C6H9AsO6", "space_group": "R3c", "property": "refractive index and optical absorption", "method": {"name": "r²SCAN+rVV10 by independent particles, moved to HSE06's gap, without excitons, local fields, phonons or spin–orbit coupling", "program": "dft", "known_error": "In our tests on three crystals of molecules or rare-gas atoms the refractive index was 6 to 9% too high, partly because their relaxed cells are denser than the measured ones."}, "notes": ["The onsets rest on HSE06's gap, which is too narrow in such crystals, and leave out excitons, which lower a real edge and so take back much of that error, or reverse it. In our two tests, that gap lay 0.3 and 0.4 eV above the measured edge of absorption.", "The remaining notes are on the crystal's structure and ground state.", "In a crystal of molecules, the gap in r²SCAN+rVV10 was typically 35 to 45% narrower than by G₀W₀ in our tests."], "structure": {"cell": {"a": 12.818, "c": 9.26}, "sites": [["C", "18b", -0.0016, 0.4506, 0], ["C", "18b", 0.1047, 0.2263, 0.4089], ["H", "18b", 0.0082, 0.4687, 0.884], ["H", "18b", -0.006, 0.3639, 0.0153], ["H", "18b", 0.1975, 0.415, 0.3745], ["As", "6a", 0, 0, 0.4827], ["O", "18b", 0.0104, 0.1226, 0.3658], ["O", "18b", 0.0549, 0.2254, 0.0042]], "relaxed_in": "r²SCAN+rVV10", "starting_structure": "a measured one from the Crystallography Open Database"}, "values": {"refractive_index_at_long_wavelengths": 1.62, "electronic_permittivity": 2.62, "refractive_index_at_589_nm": 1.64, "refractive_index_at_589_nm_by_polarisation": {"across c": 1.66, "along c": 1.59}, "birefringence_at_long_wavelengths": 0.059, "birefringence_at_589_nm": 0.065, "abbe_number": 47, "onset_of_direct_absorption_at_1_per_μm_eV": 6.4, "onset_above_band_gap_eV": 0.08, "onset_of_direct_absorption_at_10_per_μm_eV": 6.41, "direct_absorption_at_589_nm_per_μm": 0, "efficiency_of_an_ideal_solar_cell_0.5_μm_thick_by_direct_absorption_percent": 0.0}, "ground_state": {"method": "r²SCAN+rVV10", "program": "dft", "energy_above_hull_meV_per_atom": 145, "magnetic_order": "none"}, "notes_on_the_results": {"notes": ["Every transition is moved up by 1.19 eV, which makes the least direct gap 6.40 eV, as in HSE06. The band gap in HSE06 is 6.31 eV, and without phonons nothing is absorbed between the two.", "The transition across r²SCAN+rVV10's least direct gap, at Γ, is weak: its Kane energy 2|p|²/m is 0.23 eV, as a mean over polarisations (0.35 across c and 0.00 along c). That is summed over the 2 transitions within about 0.03 eV of the lowest. The first transition at that point whose mean Kane energy is 1 eV or more lies 0.23 eV higher. But absorption is strong just above that gap, so the transition across the least direct gap doesn't describe the edge.", "The polarisations' onsets lie close together: their spread, from where one reaches 1 per μm to where all do, is 0.05 eV.", "Up to 13 eV, the mean ε₂, smoothed by 0.1 eV, has peaks of 2.7 at 6.6 eV, 2.3 at 7.8 eV, 3.0 at 8.8 eV and 2.9 at 9.7 eV.", "The remaining notes are on the crystal's structure and ground state.", "Its volume ends 9% smaller than in the measured structure from which it began. The calculation leaves out thermal and zero-point expansion."]}, "run_times": {"this_property": ["HSE06 single point with band energies (44 atoms, 3×3×3 k-mesh, bands at 3 k-points): 63 s on 16 vCPUs (AMD EPYC).", "r²SCAN+rVV10 single point with independent-particle optics (44 atoms, 54 k-points, 191 bands, k·p interpolation between the k-points): 35 s on 16 vCPUs (AMD EPYC).", "r²SCAN+rVV10 single point with independent-particle optics (44 atoms, 54 k-points, 1 k-point for the optics, 72 empty bands): 22 s on 16 vCPUs (AMD EPYC).", "Together these used 32 vCPU-minutes."]}}